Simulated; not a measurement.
{"formula": "La3PtTe2", "space_group": "I4/mmm", "property": "relaxed structure and formation energy", "method": {"name": "r²SCAN+rVV10", "program": "our DFT code"}, "notes": ["A learned potential took the relaxation's first steps, and DFT finished it. No distortion of lower symmetry was looked for, except any that an order of spins or orbitals brings, so the crystal may be unstable against one.", "The values with spin–orbit coupling rest on a further run, with no atom moved and the spins started along c. All the others leave it out. In our tests on six compounds, our DFT code and VASP differed by 0.01 eV per atom on average in the coupling's effect on the formation energy.", "The hull is built from a list of measured and predicted phases of these elements, in the same method. Most of those were relaxed by a learned potential and then loosely by DFT, which in a few left the potential's cell as it was.", "In our tests the cohesive energies of 22 transition metals missed by 0.4 eV per atom on average, and a compound carries its elements' errors in proportion.", "The states at the Fermi level are averaged over about 0.1 eV.", "A label such as La1 counts that element's sites, in the structure's order.", "The formation energy is relative to double hcp La, fcc Pt and trigonal Te.", "Our list of phases has no other structure of this formula, so none was compared."], "caution": "Some of these results are doubtful; see the notes after them.", "structure": {"cell": {"a": 4.54, "c": 18.695}, "sites": [["La", "2a", 0, 0, 0], ["La", "4e", 0, 0, 0.3533], ["Pt", "2b", 0, 0, 0.5], ["Te", "4e", 0, 0, 0.1741]], "relaxed_in": "r²SCAN+rVV10", "before_relaxation": {"source": "a calculated one from the Alexandria database", "space_group": "I4/mmm", "cell": {"a": 4.532, "c": 18.847}, "sites": [["La", "2a", 0, 0, 0], ["La", "4e", 0, 0, 0.3501], ["Pt", "2b", 0, 0, 0.5], ["Te", "4e", 0, 0, 0.174]]}}, "values": {"formation_energy_eV_per_atom": -1.571, "energy_above_hull_meV_per_atom": 71, "cohesive_energy_eV_per_atom": 5.54, "band_gap_eV": 0.0, "states_at_fermi_level_per_eV_per_atom": 0.97, "unenhanced_sommerfeld_coefficient_mJ_per_K2_per_mol_of_atoms": 2.28, "density_g_per_cm3": 7.47, "volume_Å3_per_atom": 32.11, "magnetic_order": "ferromagnetic", "kind_of_order_is_decided_in_this_method": false, "net_moment_μB_per_formula_unit": 0.2, "formation_energy_with_spin_orbit_eV_per_atom": -1.558, "band_gap_with_spin_orbit_eV": 0.0, "dimensions_of_bonding": 3, "is_polar": false, "nearest_neighbours_Å": {"La–Pt": 2.74, "La–Te": 3.25}, "neighbours": {"La1": "4 Pt at 3.21 Å and 2 Te at 3.25 Å", "La2": "1 Pt at 2.74 Å and 5 Te (4 at 3.25 and 1 at 3.35 Å)", "Pt": "6 La (2 at 2.74 and 4 at 3.21 Å, the nearest two 180° apart) [octahedron, uneven bonds]", "Te": "6 La (5 at 3.25 and 1 at 3.35 Å) [TeLa₆ octahedron, angles 81 to 99°]"}, "lowest_mixture_of_other_formulas": [{"formula": "La6PtTe5", "space_group": "C2/m", "share_of_atoms": 0.8, "formation_energy_eV_per_atom": -1.743, "structure_is_from": "Alexandria"}, {"formula": "LaPt", "space_group": "Cmcm", "share_of_atoms": 0.2, "formation_energy_eV_per_atom": -1.237, "structure_is_from": "the Materials Project"}], "energy_above_that_mixture_meV_per_atom": 71}, "notes_on_the_results": {"notes": ["Through its 2 Te, La1 shares corners with 10 La (La–Te–La 81 to 180°). Through its 5 Te, La2 shares edges with 8 La, and corners with 9 La (La–Te–La 81 to 180°). That count leaves out Pt.", "The magnetic order is undecided, since the lowest states are too close to rank with confidence. DFT often gives a metal weak moments that the real one lacks, so this one's may not be real.", "Its states at the Fermi level have no value with spin–orbit coupling, since the ground state and the further runs with it and without it don't all have the same net moment, which may or may not be the coupling's doing."], "on_the_method": {"known_error": "On compounds with a large volume per atom in our tests, it missed measured formation enthalpies by 0.06 eV per atom and volumes by 1.7% on average. Its competing phases and elements may have used any of our builds. Put on one zero, their energies agreed within 0.13 meV per atom in nine of ten, but about one magnetic run in fifty ended in another state."}}, "run_times": {"relaxation_and_ground_state": ["The learned potential PET-MAD, first guess at the structure, which DFT may not use (6 atoms): 12 s on 4 vCPUs (Intel Xeon).", "Our DFT code, r²SCAN+rVV10 single point, 10 runs: from 10 s (6 atoms, 243 k-points, light settings) to 21 s (12 atoms, 100 k-points, spin-polarised, light settings) on 4 vCPUs (AMD EPYC), summing to 2.3 min.", "Our DFT code, r²SCAN+rVV10 single point, 2 runs (spin-polarised): 9 s (12 atoms, 100 k-points, light settings) and 13 s (6 atoms, 512 k-points) on 16 vCPUs (AMD EPYC).", "Our DFT code, r²SCAN+rVV10 relaxation, 2 runs (6 atoms, 243 k-points, spin-polarised, 6 steps): 14 to 15 s each on 16 vCPUs (AMD EPYC).", "Our DFT code, r²SCAN+rVV10 single point with band energies (6 atoms, 512 k-points, bands at 127 k-points, spin-polarised): 19 s on 16 vCPUs (AMD EPYC).", "Our DFT code, r²SCAN+rVV10 single point with density of states, 2 runs (6 atoms, 147 k-points, 1,176-point k-mesh for the density of states, spin-polarised): 15 to 23 s each on 16 vCPUs (AMD EPYC).", "Our DFT code, r²SCAN+rVV10+SOC single point with density of states (6 atoms, 147 k-points, 1,176-point k-mesh for the density of states): 44 s on 16 vCPUs (AMD EPYC).", "Together these used 51 vCPU-minutes."]}}